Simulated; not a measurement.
{"formula": "Ag3VF8", "space_group": "C222", "property": "band gap", "method": {"name": "HSE06, without phonons or spin–orbit coupling", "program": "dft", "known_error": "We have no test on such magnets, and in our tests on 44 magnetic insulators of 3d metals HSE06 missed the measured gap by 0.7 eV on average."}, "notes": ["The least direct gap is taken within one spin.", "HSE06 can hold up moments and open a false gap in a compound that is really a metal, as many with one d electron or a mixed valence are.", "Coordinates of k are in the reciprocal axes of the conventional cell.", "The remaining notes are on the crystal's structure and ground state.", "r²SCAN can choose the wrong magnetic order, or give one to a crystal that really has none."], "caution": "The crystal's structure or ground state is in some doubt; see the notes after the results.", "structure": {"cell": {"a": 5.492, "b": 10.96, "c": 7.077}, "sites": [["Ag", "2a", 0, 0, 0], ["Ag", "4k", 0.25, 0.25, 0.7611], ["V", "2d", 0, 0, 0.5], ["F", "4g", 0, 0.1918, 0], ["F", "4h", 0, 0.1671, 0.5], ["F", "8l", 0.2275, 0.012, 0.682]], "relaxed_in": "r²SCAN", "starting_structure": "a calculated one from the Alexandria database"}, "values": {"band_gap_eV": 0.15, "gap_type": "indirect", "valence_top_at": "zone-boundary point k = (0, 1, 0)", "conduction_bottom_at": "zone-boundary point k = (0, 1, 0.5)", "least_direct_gap_eV": 0.37, "least_direct_gap_at": "zone-boundary point k = (0.5, 0.5, 0.5)", "sizes_of_the_largest_moments_within_atomic_spheres_μB": {"V": 0.57, "Ag": 0.39}}, "ground_state": {"method": "r²SCAN", "program": "dft", "energy_above_hull_meV_per_atom": 83, "band_gap_eV": 0.14, "magnetic_order": "ferrimagnetic", "kind_of_order_is_decided_in_this_method": false}, "notes_on_the_results": {"notes": ["Both edges belong to the spin of the positive moments.", "The remaining notes are on the crystal's structure and ground state.", "The magnetic order is undecided, since the lowest states are too close to rank with confidence.", "The gap depends on the order: in r²SCAN and on the same k-points, another state, with opposed spins and no net moment, has a gap that is 0.06 eV wider."]}, "run_times": {"this_property": ["HSE06 single point with band energies, 2 runs (12 atoms, 45 k-points, spin-polarised): 87 s (bands at 8 k-points) and 95 s (bands at 7 k-points) on 16 vCPUs (AMD EPYC).", "PBEsol+U single point (12 atoms, 18 k-points, spin-polarised): 9 s on 4 vCPUs (AMD EPYC).", "HSE06 single point (12 atoms, 45 k-points, spin-polarised): 4.4 min on 16 vCPUs (AMD EPYC).", "Together these used 2.0 vCPU-hours."]}}